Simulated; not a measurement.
{"molecule": "SnMe3(CH2SiMe3)", "what": "How trimethyl(trimethylsilylmethyl)tin ionises, takes up an electron and breaks into ions, in the gas", "formula": "C7H20SiSn", "ligands": {"Me": "methyl", "CH2SiMe3": "trimethylsilylmethyl"}, "about": "Each species is calculated as one molecule in vacuum, in its lowest form found. Molecules are chosen to fill series, and some have never been made.", "series": ["The ions of SnMe3X, in the gas", "Ions by the loss of Me from SnMe3X, in the gas", "Ions by the loss of X from SnMe3X, in the gas"], "method": {"program": "PySCF 2.15.1, with density fitting. Our own code converges most of its orbitals, by direct minimisation, moves the atoms, and does some of its sums in a faster order.", "structures": "Relaxed in ωB97X-D3(BJ) and def2-TZVP (def2-SVP on C and H past 12 atoms), with core potentials beyond Kr, and with diffuse s and p functions for an anion. Differences of its forces gave the harmonic vibrations. Hirshfeld's charges and spins rest on spherical, spin-restricted Hartree–Fock atoms in their ground configurations, with fractional fillings.", "search": "A neutral's shapes, conformers and spins were searched with the learned potential OrbMol-v2, and then with DFT. Each ion was relaxed in its likely spins, first in def2-SVP, from the neutral's structure, from forms that the potential proposed and, with up to 8 atoms, from stretched and bent ones. It's the lowest form that any start reached, even if its bonds changed. Other isomers weren't searched for, and may lie lower.", "energies": "Differences of single points on those structures, with all electrons and scalar relativity (X2C), in x2c-TZVPPall with diffuse s, p and d functions (on H, x2c-TZVPall with a diffuse s). Each electronic state is the lowest found in ωB97X-D3(BJ), and the other methods start from it. Open shells are unrestricted, and so is a singlet where that was found to lower it. The main method is ωB97M-V, whose VV10 term is added after convergence, and B2GP-PLYP is a double hybrid. Each species has the spin that is lowest in ωB97M-V, unless all three other functionals put another lower. PBE0, and r²SCAN more so, tend to spread a hole or an extra electron too widely, which makes such ions too stable. An anion counts only if it holds its electron, in ωB97M-V and at its own structure, since the energy of one that doesn't depends on the basis.", "shared_terms": "Every method's value includes the same spin–orbit shift, from two-component X2C with Boettger's screening, in a split-valence basis, with 30% exact and 70% non-collinear Slater exchange, whose spin part is scaled where a transition metal's spin would otherwise change. In tests that scaling itself lowered a state by up to 0.14 eV (2% of an ionisation energy), and which states had it isn't recorded. The shift can also miss much of a degenerate level's lowering, which matters most in small radicals of heavy metals. Adiabatic values and thresholds are for 0 K, with the same unscaled zero-point energies. Vertical ones have none. An affinity is positive where the anion lies below the neutral.", "neutrals_whose_search_was_refined_in_PBE0-D3(BJ)_in_dft": ["SnMe3(CH2SiMe3)", "CH3", "SnMe3", "CH2SiMe3"]}, "checks_against_measurements": ["On 58 measured vertical ionisation energies of main-group molecules (all closed-shell, and mostly halides, hydrides and organics), ωB97M-V is off by a mean of 0.14 eV (1.3%), which passes the limit of 3% that was set beforehand, as do its trends. It had no case like this one, so this counts as unchecked.", "On 34 measured adiabatic ionisation energies of main-group molecules (mostly small hydrides, halides and alkyls, and none of Ga, In, Sn or Zn), ωB97M-V is off by a mean of 0.16 eV (1.6%), which passes the limit of 3% that was set beforehand, as do its trends. It had no case like this one, so this counts as unchecked.", "On 16 measured thresholds of dissociative ionisation (of halomethanes, three hydrides and three carbonyls), ωB97M-V is off by a mean of 0.25 eV (2.1%), which passes the limit of 3% that was set beforehand, as do its trends. It had no case like this one, so this counts as unchecked.", "Vertical affinities and the other thresholds have no check of their own."], "check_of_the_search": "120 of these molecules, of up to 25 atoms, were drawn at random and calculated again from other starts, with twice the search. Of 63 main-group ones, 59 kept their ionisation energies and adiabatic affinity within 0.05 eV (about 0.5% of an ionisation energy), and in 1 a value changed by over 0.2 eV or only one search found the ion. Of 57 with a transition metal, 54 kept their ionisation energies and adiabatic affinity within 0.05 eV (about 0.5% of an ionisation energy), and in none a value changed by over 0.2 eV or only one search found the ion.", "check_in_a_second_code": "Psi4 1.11 repeated ωB97M-V's single points for 56 small molecules drawn at random, from its own first guess and with no search for the electronic state. Of 99 adiabatic ionisation energies and affinities, 88 agree within 0.02 eV (about 0.2% of an ionisation energy, or 1% of an affinity), and 9 differ by over 0.1 eV. In 8 of those Psi4's total energies are the higher, as they would be if it stopped in a higher state. The median difference is 0.3 meV. ", "ionisation": {"vertical_ionisation_energy": {"eV": {"ωB97M-V": 9.09, "PBE0-D3(BJ)": 8.78, "r²SCAN-D4": 8.56, "B2GP-PLYP-D3(BJ)": 9.02}, "agreement": "They agree on its sign, and span 0.53 eV (6% of ωB97M-V's).", "of_which_eV": {"spin–orbit": -0.02}}, "adiabatic_ionisation_energy": {"eV": {"ωB97M-V": 8.28, "PBE0-D3(BJ)": 8.08, "r²SCAN-D4": 7.94, "B2GP-PLYP-D3(BJ)": 8.24}, "agreement": "They agree on its sign, and span 0.34 eV (4% of ωB97M-V's).", "of_which_eV": {"zero-point": -0.02, "spin–orbit": 0.0}}, "the_ion's_relaxation_from_the_neutral's_structure_in_ωB97M-V_eV": -0.81, "the_orbital_that_is_emptied_in_ωB97M-V": {"percent_on": {"C 2p": 72, "Sn 5p": 14, "H 1s": 5, "Si 3p": 4}, "rms_radius_Å": 2.3, "without_that_electron_it_is_a": "doublet"}}, "attachment": {"notes": ["At the neutral's structure, SnMe3(CH2SiMe3)⁻ isn't bound in these calculations, so no vertical affinity is given.", "No form of SnMe3(CH2SiMe3)⁻ was found that holds its electron and lies less than 1 eV above SnMe3(CH2SiMe3), in ωB97X-D3(BJ) and without zero-point energy."]}, "breaking": {"a_threshold_is": "The least energy that an electron has to bring, for two parts at rest in their lowest forms. An ion can appear later than that, since no barrier or rate of breaking is calculated, and attachment happens only at the molecule's resonances, which aren't calculated either. A negative threshold means that the step gives out energy. To break a bond into neutrals or an ion pair, an electron usually has to excite the molecule first, which can take several eV more than the energy given. Only the breaks that are listed were calculated, and another, such as one within a ligand or the loss of H2 or HX, may need less.", "breaks": [{"parts": [{"species": "SnMe2(CH2SiMe3)", "name": "dimethyl(trimethylsilylmethyl)tin", "spins": {"SnMe2(CH2SiMe3)": "doublet", "SnMe2(CH2SiMe3)⁺": "singlet", "SnMe2(CH2SiMe3)⁻": "singlet"}, "in_ωB97M-V_eV": {"adiabatic ionisation energy": 5.96, "adiabatic electron affinity": 1.76}}, {"species": "CH3", "name": "methyl radical", "spins": {"CH3": "doublet", "CH3⁺": "singlet", "CH3⁻": "singlet"}, "in_ωB97M-V_eV": {"adiabatic ionisation energy": 9.74, "adiabatic electron affinity": 0.05}}], "thresholds": [{"bond dissociation energy at 0 K": "SnMe3(CH2SiMe3) → SnMe2(CH2SiMe3) + CH3", "eV": {"ωB97M-V": 2.99, "PBE0-D3(BJ)": 2.87, "r²SCAN-D4": 2.68, "B2GP-PLYP-D3(BJ)": 2.91}, "agreement": "They agree on its sign, and span 0.31 eV (10% of ωB97M-V's).", "of_which_eV": {"zero-point": -0.18, "spin–orbit": 0.0}}, {"dissociative ionisation": "e⁻ + SnMe3(CH2SiMe3) → SnMe2(CH2SiMe3)⁺ + CH3 + 2 e⁻", "eV": {"ωB97M-V": 8.94, "PBE0-D3(BJ)": 8.82, "r²SCAN-D4": 8.71, "B2GP-PLYP-D3(BJ)": 8.87}, "agreement": "They agree on its sign, and span 0.23 eV (3% of ωB97M-V's).", "of_which_eV": {"zero-point": -0.17, "spin–orbit": 0.0}, "dissociation_energy_of_SnMe3(CH2SiMe3)⁺_into_these_in_ωB97M-V_eV": 0.67}, {"dissociative ionisation": "e⁻ + SnMe3(CH2SiMe3) → SnMe2(CH2SiMe3) + CH3⁺ + 2 e⁻", "eV": {"ωB97M-V": 12.72, "PBE0-D3(BJ)": 12.87, "r²SCAN-D4": 12.83, "B2GP-PLYP-D3(BJ)": 12.69}, "agreement": "They agree on its sign, and span 0.18 eV (1% of ωB97M-V's).", "of_which_eV": {"zero-point": -0.14, "spin–orbit": 0.0}, "dissociation_energy_of_SnMe3(CH2SiMe3)⁺_into_these_in_ωB97M-V_eV": 4.44}, {"dissociative attachment": "e⁻ + SnMe3(CH2SiMe3) → SnMe2(CH2SiMe3)⁻ + CH3", "eV": {"ωB97M-V": 1.23, "PBE0-D3(BJ)": 1.22, "r²SCAN-D4": 0.97, "B2GP-PLYP-D3(BJ)": 1.16}, "agreement": "They agree on its sign, and span 0.26 eV (21% of ωB97M-V's).", "of_which_eV": {"zero-point": -0.28, "spin–orbit": 0.0}}, {"dissociative attachment": "e⁻ + SnMe3(CH2SiMe3) → SnMe2(CH2SiMe3) + CH3⁻", "eV": {"ωB97M-V": 2.93, "PBE0-D3(BJ)": 2.95, "r²SCAN-D4": 2.81, "B2GP-PLYP-D3(BJ)": 2.96}, "agreement": "They agree on its sign, and span 0.15 eV (5% of ωB97M-V's).", "of_which_eV": {"zero-point": -0.21, "spin–orbit": 0.0}}, {"ion pair": "e⁻ + SnMe3(CH2SiMe3) → SnMe2(CH2SiMe3)⁺ + CH3⁻ + e⁻", "eV": {"ωB97M-V": 8.89, "PBE0-D3(BJ)": 8.89, "r²SCAN-D4": 8.84, "B2GP-PLYP-D3(BJ)": 8.92}, "agreement": "They agree on its sign, and span 0.08 eV (1% of ωB97M-V's).", "of_which_eV": {"zero-point": -0.2, "spin–orbit": 0.0}}]}, {"parts": [{"species": "SnMe3", "name": "trimethyltin", "spins": {"SnMe3": "doublet", "SnMe3⁺": "singlet", "SnMe3⁻": "singlet"}, "in_ωB97M-V_eV": {"adiabatic ionisation energy": 6.3, "adiabatic electron affinity": 1.56}}, {"species": "CH2SiMe3", "name": "trimethylsilylmethyl radical", "spins": {"CH2SiMe3": "doublet", "CH2SiMe3⁺": "singlet", "CH2SiMe3⁻": "singlet"}, "in_ωB97M-V_eV": {"adiabatic ionisation energy, to CH2SiMe3⁺ (rearranged)": 6.34, "adiabatic electron affinity": 0.87}, "notes": ["CH2SiMe3⁺ has 1 new C–C contact at a bonding distance (1.57 Å).", "In the search's def2-SVP, the lowest form with the neutral's bonds is a triplet 3.3 eV higher, which may not be a minimum."]}], "thresholds": [{"bond dissociation energy at 0 K": "SnMe3(CH2SiMe3) → SnMe3 + CH2SiMe3", "eV": {"ωB97M-V": 3.05, "PBE0-D3(BJ)": 2.94, "r²SCAN-D4": 2.73, "B2GP-PLYP-D3(BJ)": 3.04}, "agreement": "They agree on its sign, and span 0.32 eV (10% of ωB97M-V's).", "of_which_eV": {"zero-point": -0.15, "spin–orbit": 0.0}}, {"dissociative ionisation": "e⁻ + SnMe3(CH2SiMe3) → SnMe3⁺ + CH2SiMe3 + 2 e⁻", "eV": {"ωB97M-V": 9.35, "PBE0-D3(BJ)": 9.23, "r²SCAN-D4": 9.13, "B2GP-PLYP-D3(BJ)": 9.33}, "agreement": "They agree on its sign, and span 0.22 eV (2% of ωB97M-V's).", "of_which_eV": {"zero-point": -0.13, "spin–orbit": 0.0}, "dissociation_energy_of_SnMe3(CH2SiMe3)⁺_into_these_in_ωB97M-V_eV": 1.07}, {"dissociative ionisation": "e⁻ + SnMe3(CH2SiMe3) → SnMe3 + CH2SiMe3⁺ (rearranged) + 2 e⁻", "eV": {"ωB97M-V": 9.39, "PBE0-D3(BJ)": 9.32, "r²SCAN-D4": 9.29, "B2GP-PLYP-D3(BJ)": 9.5}, "agreement": "They agree on its sign, and span 0.21 eV (2% of ωB97M-V's).", "of_which_eV": {"zero-point": -0.02, "spin–orbit": 0.0}, "dissociation_energy_of_SnMe3(CH2SiMe3)⁺_into_these_in_ωB97M-V_eV": 1.11}, {"dissociative attachment": "e⁻ + SnMe3(CH2SiMe3) → SnMe3⁻ + CH2SiMe3", "eV": {"ωB97M-V": 1.49, "PBE0-D3(BJ)": 1.46, "r²SCAN-D4": 1.22, "B2GP-PLYP-D3(BJ)": 1.47}, "agreement": "They agree on its sign, and span 0.27 eV (18% of ωB97M-V's).", "of_which_eV": {"zero-point": -0.23, "spin–orbit": 0.0}}, {"dissociative attachment": "e⁻ + SnMe3(CH2SiMe3) → SnMe3 + CH2SiMe3⁻", "eV": {"ωB97M-V": 2.18, "PBE0-D3(BJ)": 2.22, "r²SCAN-D4": 2.04, "B2GP-PLYP-D3(BJ)": 2.25}, "agreement": "They agree on its sign, and span 0.21 eV (10% of ωB97M-V's).", "of_which_eV": {"zero-point": -0.21, "spin–orbit": 0.0}}, {"ion pair": "e⁻ + SnMe3(CH2SiMe3) → SnMe3⁻ + CH2SiMe3⁺ (rearranged) + e⁻", "eV": {"ωB97M-V": 7.83, "PBE0-D3(BJ)": 7.85, "r²SCAN-D4": 7.78, "B2GP-PLYP-D3(BJ)": 7.93}, "agreement": "They agree on its sign, and span 0.15 eV (2% of ωB97M-V's).", "of_which_eV": {"zero-point": -0.09, "spin–orbit": 0.0}}]}], "notes": ["In ωB97M-V the lowest dissociative ionisation here is e⁻ + SnMe3(CH2SiMe3) → SnMe2(CH2SiMe3)⁺ + CH3 + 2 e⁻, at 8.94 eV. It's the lowest in the other methods too.", "In ωB97M-V the lowest dissociative attachment here is e⁻ + SnMe3(CH2SiMe3) → SnMe2(CH2SiMe3)⁻ + CH3, at 1.23 eV. It's the lowest in the other methods too."]}, "structures": [{"species": "SnMe3(CH2SiMe3)", "spin": "singlet", "in_ωB97X-D3(BJ)": {"parts": [{"part": "Sn", "count": 1, "Hirshfeld_charge_e": 0.51}, {"part": "Me", "count": 3, "distances_Å": {"Sn–C": 2.137}, "Hirshfeld_charge_e": -0.12}, {"part": "CH2SiMe3", "count": 1, "distances_Å": {"Sn–C": 2.135}, "Hirshfeld_charge_e": -0.12}], "angles_degrees": {"C–Sn–C": [108, 109, 113]}, "zero_point_energy_eV": 6.735, "atoms_Å": "Sn 0.000 0.000 0.000; C 1.256 -0.165 1.721; H 1.318 -1.218 2.033; H 2.275 0.193 1.512; H 0.850 0.418 2.562; C 0.846 -1.134 -1.600; H 1.864 -0.789 -1.830; H 0.234 -1.032 -2.509; H 0.892 -2.201 -1.334; C -1.913 -0.814 0.494; H -2.369 -0.253 1.324; H -2.592 -0.761 -0.371; H -1.823 -1.868 0.798; C 2.739 2.133 -1.263; Si 1.277 3.072 -0.551; C 1.043 4.650 -1.540; C 1.639 3.526 1.232; C -0.259 2.021 -0.638; H 2.535 1.803 -2.295; H 3.638 2.769 -1.286; H 2.980 1.239 -0.666; H 0.849 4.427 -2.602; H 1.938 5.292 -1.489; H 0.188 5.232 -1.159; H 2.532 4.167 1.297; H 1.818 2.635 1.852; H 0.795 4.082 1.673; H -1.062 2.479 -0.038; H -0.620 1.974 -1.679"}}, {"species": "SnMe3(CH2SiMe3)⁺", "spin": "doublet", "⟨S²⟩_in_ωB97M-V": 0.76, "starts_relaxed": {"by the learned potential": 28, "by DFT": 2}, "in_ωB97X-D3(BJ)": {"parts": [{"part": "Sn", "count": 1, "Hirshfeld_charge_e": 0.62, "Hirshfeld_spin": 0.14}, {"part": "Me", "count": 2, "distances_Å": {"Sn–C": 2.108}, "Hirshfeld_charge_e": -0.02, "Hirshfeld_spin": 0.01}, {"part": "Me", "count": 1, "distances_Å": {"Sn–C": 2.124}, "Hirshfeld_charge_e": 0.0, "Hirshfeld_spin": 0.1}, {"part": "CH2SiMe3", "count": 1, "distances_Å": {"Sn–C": 2.342}, "Hirshfeld_charge_e": 0.41, "Hirshfeld_spin": 0.74}], "angles_degrees": {"C–Sn–C": [89, 103, 112, 114, 116, 118]}, "zero_point_energy_eV": 6.712, "atoms_Å": "Sn 0.000 0.000 0.000; C 1.218 -0.001 1.720; H 1.287 -1.045 2.066; H 2.233 0.359 1.510; H 0.766 0.598 2.521; C 0.773 -0.869 -1.759; H 1.870 -0.856 -1.766; H 0.394 -0.344 -2.647; H 0.427 -1.913 -1.805; C -2.055 -0.377 0.382; H -2.416 0.240 1.216; H -2.663 -0.196 -0.514; H -2.133 -1.440 0.662; C 2.522 2.117 -1.261; Si 1.114 3.084 -0.527; C 0.674 4.552 -1.610; C 1.402 3.590 1.233; C -0.562 2.170 -0.679; H 2.289 1.755 -2.274; H 3.390 2.791 -1.346; H 2.842 1.264 -0.645; H 0.492 4.260 -2.654; H 1.551 5.224 -1.585; H -0.195 5.107 -1.231; H 2.230 4.317 1.262; H 1.682 2.753 1.887; H 0.515 4.086 1.658; H -1.367 2.531 -0.025; H -0.945 1.953 -1.687"}}], "run_times": ["ωB97X-D3(BJ) relaxations of a neutral species, with its vibrations, and its single points in four functionals and with spin–orbit coupling, and its ions at that structure, its Hartree–Fock orbitals and its dipole in small fields, in PySCF (29 atoms): 1,177 s on 16 vCPUs (AMD EPYC).", "search over the ions' shapes, conformers and spins, with the learned potential OrbMol-v2, 5 runs (4 to 29 atoms): 24 to 232 s each on 4 vCPUs (AMD EPYC, Intel Xeon).", "ωB97X-D3(BJ) relaxations of a cation, with its vibrations, and its single points in four functionals and with spin–orbit coupling, in PySCF (29 atoms): 1,076 s on 16 vCPUs (AMD EPYC).", "ωB97X-D3(BJ) relaxations of an anion, in PySCF (29 atoms): 539 s on 16 vCPUs (AMD EPYC).", "search over shapes, conformers and spins, with the learned potential OrbMol-v2 (25 atoms): 42 s on 4 vCPUs (Intel Xeon).", "ωB97X-D3(BJ) relaxations of a neutral species, with its vibrations, and its single points in four functionals and with spin–orbit coupling, and its ions at that structure, its Hartree–Fock orbitals and its dipole in small fields, in PySCF (25 atoms): 2,421 s on 8 vCPUs (AMD EPYC).", "ωB97X-D3(BJ) relaxations of a cation, with its vibrations, and its single points in four functionals and with spin–orbit coupling, in PySCF (25 atoms): 1,774 s on 8 vCPUs (AMD EPYC).", "ωB97X-D3(BJ) relaxations of an anion, with its vibrations, and its single points in four functionals and with spin–orbit coupling, in PySCF (25 atoms): 1,268 s on 8 vCPUs (AMD EPYC).", "ωB97X-D3(BJ) relaxations of a neutral species, with its vibrations, and its single points in four functionals and with spin–orbit coupling, and its ions at that structure, its Hartree–Fock orbitals and its dipole in small fields, in PySCF, 3 runs (4 to 16 atoms): 35 to 554 s each on 4 vCPUs (AMD EPYC).", "ωB97X-D3(BJ) relaxations of a cation, with its vibrations, and its single points in four functionals and with spin–orbit coupling, in PySCF, 3 runs (4 to 16 atoms): 17 to 378 s each on 4 vCPUs (AMD EPYC).", "ωB97X-D3(BJ) relaxations of an anion, with its vibrations, and its single points in four functionals and with spin–orbit coupling, in PySCF, 3 runs (4 to 16 atoms): 29 to 624 s each on 4 vCPUs (AMD EPYC)."]}